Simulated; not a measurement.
{"title": "The residual resistivity of VSi2 (C40) with vacancies on sites of V, 12.2 for each 100 of all its sites, which is 37% of its V sites", "composition, at.%": {"V": 24.1, "Si": 75.9}, "the perfect crystal": "VSi2 (C40), P6_222 (180)", "series": ["The residual resistivity of VSi2 (C40) with vacancies on sites of V", "The residual resistivity of VSi2 (C40) with defects, about 12 for each 100 of all the crystal's sites", "The residual resistivity of silicides with vacancies on sites of the other element, about 12 for each 100 of all the crystal's sites"], "method": "The Kubo–Greenwood formula, summed by our own script on the levels and velocities of plane-wave PAW DFT in VASP 6.6.1, in r²SCAN, PBEsol and LDA, all on structures that PBEsol relaxed at 400 eV on 2×2×2 k-points. Each method has one self-consistent run on each cell, on 8 other inequivalent k-points, at 400 eV, with a Gaussian smearing of 0.1 eV and the PBE PAW datasets Si and V_pv. These cells have no spin, since PBEsol, begun with parallel moments, had kept none over 0.15 μB by the end of its relaxation, though its iterations can lose weak ones. A periodic cell conducts perfectly by itself, so each one's conductivity, as a mean over directions, was summed with an added scattering rate η of 0.1 to 0.5 eV (a Lorentzian's half width), and fitted to 1/(ρ + aη) + cη. The result is the cells' mean ρ, and the extrapolation is our own. The atoms are at rest, so it leaves out phonons, as well as grain boundaries, surfaces, spin–orbit coupling and localisation beyond the cell.", "structures found by": "Three supercells of different shapes each had 63 V and 126 Si sites. In each, 23 random V atoms were taken out. Each cell was shaken and relaxed on the learned potential PET-MAD, and PBEsol then relaxed its atoms and its cell. The disorder is frozen in, and wasn't annealed. We didn't calculate whether the crystal would hold so much, or would hold it in this form, so a real film may instead have other defects, clusters or a second phase.", "our tests": "We compared about 680 of our results with about 3 defects for each 100 sites, in PBEsol, with the dilute limit by another method and program, which they needn't match exactly. In hosts with ample carriers, about 530 defects with no spin gave a median of 0.99 times that limit, with four fifths between 0.78 and 1.22 times, and all between 0.3 and 2.5. Another 70 weak scatterers, whose limit is under 5 µΩ·cm, gave 0.8 to 2.3 times, and 34 that were run with spin 0.2 to 1.9. In semimetals and other hosts with few carriers, 46 gave 0.1 to 3.3 times. That leaves out the cases that we call unresolved and ten whose guests lay in another place, and no larger amount was compared. The functionals share these errors, so their spread is no bound on them.", "lab check": "This method narrowly passed its lab check on crystals. r²SCAN (or PBEsol, for three with moments) was off by a factor of 1.32 on average, where our limit for passing is 1.35, against the measured residual resistivities of 21 crystals with 2 to 26% of vacancies or solutes. It gave 0.6 to 1.3 times the measured value, but 3.5 times for one nitride whose perfect crystal is unstable. It put in the right order all ten pairs that differ only in amount, and whose measured values differ by over 20%. None had interstitials or exchanged atoms, and none was of NiAl, TiN, Ru, Mo, Rh or Ir.", "doubts": ["Some of these results are doubtful; see the notes after them."], "results": {"r²SCAN": {"the residual resistivity, in µΩ·cm": 208, "the same from each cell alone, µΩ·cm": [229, 192, 204], "the same from η of 0.2 to 0.6 eV, µΩ·cm": 207, "the same for the perfect crystal, which should give zero, µΩ·cm": 17.2, "states at the Fermi level, per eV and atom": 0.41, "the perfect crystal's states there": 0.66}, "PBEsol": {"the residual resistivity, in µΩ·cm": 202, "the same from each cell alone, µΩ·cm": [222, 187, 198], "the same from η of 0.2 to 0.6 eV, µΩ·cm": 201, "the same for the perfect crystal, which should give zero, µΩ·cm": 18.7, "states at the Fermi level, per eV and atom": 0.45, "the perfect crystal's states there": 0.72}, "LDA": {"the residual resistivity, in µΩ·cm": 203, "the same from each cell alone, µΩ·cm": [223, 188, 198], "the same from η of 0.2 to 0.6 eV, µΩ·cm": 202, "the same for the perfect crystal, which should give zero, µΩ·cm": 18.9, "states at the Fermi level, per eV and atom": 0.45, "the perfect crystal's states there": 0.72}}, "the methods' range, as % of their mean": 3, "the resistivity over the number of defects for each 100 of all the sites, µΩ·cm": {"r²SCAN": 17, "PBEsol": 17, "LDA": 17}, "each element's rough share of the states at the Fermi level within the atoms' spheres, in r²SCAN, %": {"V": 76, "Si": 24}, "the relaxed cells, in PBEsol": {"density, g/cm³": 4.03, "the perfect crystal's density, g/cm³": 4.76, "swelling over the perfect crystal with as many sites, % by volume (unsure by 0.5 points or more)": -2.3, "the largest principal strain of any cell against the perfect crystal, at equal volumes, % (unsure by up to 2 points)": 1.2, "rms move of the atoms from their sites, Å": 0.18, "shortest and typical distance from an atom of the first element to the nearest of the second, Å": {"V–V": [2.95, 3.03], "V–Si": [2.38, 2.46], "Si–Si": [2.31, 2.45]}}, "the first cell": {"vectors, Å": [[-11.15, 3.912, 0.048], [2.261, 3.847, -12.57], [-6.674, -11.766, -6.337]], "atoms, Å": [["Si", -8.91, -1.4, -15.72], ["Si", -12.26, -0.78, -13.58], ["Si", -12.23, -4.56, -5.25], ["Si", -11.14, -2.68, -15.8], ["Si", -7.92, -3.36, -13.64], ["Si", -12.14, -7.15, -5.18], ["Si", -6.67, -5.27, -9.46], ["Si", -10.06, -4.58, -7.37], ["Si", -7.77, -4.66, -11.57], ["Si", -8.98, -6.51, -9.58], ["Si", -5.66, -7.25, -7.45], ["Si", -7.79, -7.2, -11.61], ["Si", -4.41, -1.39, -15.71], ["Si", -7.8, -0.73, -13.62], ["Si", -7.77, -4.61, -5.24], ["Si", -6.68, -2.77, -15.71], ["Si", -3.29, -3.36, -13.64], ["Si", -7.82, -7.24, -5.24], ["Si", -8.82, -1.33, -9.41], ["Si", -12.23, -0.63, -7.27], ["Si", -9.98, -0.67, -11.46], ["Si", -11.14, -2.51, -9.46], ["Si", -7.76, -3.31, -7.34], ["Si", -10.05, -3.24, -11.5], ["Si", -8.81, -1.26, -3.12], ["Si", -9.93, 3.11, -13.5], ["Si", -9.96, -0.67, -5.21], ["Si", -11.11, -2.69, -3.12], ["Si", -5.51, 0.59, -13.51], ["Si", -10.03, -3.31, -5.23], ["Si", -13.26, -1.3, -9.39], ["Si", -5.57, -4.64, -7.38], ["Si", -3.21, -4.68, -11.55], ["Si", -4.32, -6.6, -9.47], ["Si", -12.23, -3.28, -7.39], ["Si", -14.68, -3.59, -11.66], ["Si", -13.33, -1.29, -3.1], ["Si", -3.34, -0.72, -13.59], ["Si", -3.29, -4.62, -5.24], ["Si", -2.16, -2.78, -15.75], ["Si", -10.0, 0.64, -13.53], ["Si", -14.51, -3.4, -5.24], ["Si", -4.47, -1.52, -9.34], ["Si", -7.53, -0.7, -7.42], ["Si", -5.62, -0.75, -11.37], ["Si", -6.61, -2.67, -9.4], ["Si", -3.32, -3.29, -7.35], ["Si", -5.59, -3.36, -11.52], ["Si", -4.48, -1.35, -3.18], ["Si", -5.46, 3.0, -13.35], ["Si", -5.58, -0.92, -5.62], ["Si", -6.66, -2.7, -3.13], ["Si", -1.01, 0.52, -13.61], ["Si", -5.55, -3.3, -5.26], ["Si", -6.85, 2.39, -8.92], ["Si", -9.99, 3.22, -7.32], ["Si", -7.79, 3.13, -11.51], ["Si", -8.99, 1.35, -9.66], ["Si", -5.66, 1.14, -7.0], ["Si", -7.71, 0.5, -11.51], ["Si", -6.7, 2.71, -3.2], ["Si", -10.0, 3.23, -1.02], ["Si", -7.82, 3.16, -5.42], ["Si", -8.79, 1.34, -3.05], ["Si", -5.52, 0.54, -1.09], ["Si", -7.7, 0.62, -5.22], ["Si", -11.07, 2.54, -9.45], ["Si", -3.33, -0.62, -7.44], ["Si", -1.16, -0.74, -11.45], ["Si", -2.19, -2.64, -9.42], ["Si", -9.81, 0.62, -7.28], ["Si", -12.19, 0.63, -11.46], ["Si", -11.1, 2.55, -3.09], ["Si", -3.25, -0.65, -1.09], ["Si", -1.16, -0.62, -5.16], ["Si", -2.23, -2.62, -3.13], ["Si", -7.65, 4.45, -13.57], ["Si", -12.26, 0.64, -5.18], ["Si", -2.14, 2.0, -9.43], ["Si", -5.09, 3.57, -7.64], ["Si", -3.31, 3.18, -11.42], ["Si", -4.58, 1.88, -9.62], ["Si", -1.15, 0.55, -7.41], ["Si", -3.29, 0.52, -11.39], ["Si", -9.0, -9.37, -9.52], ["Si", -12.31, -8.43, -7.32], ["Si", -9.96, -8.44, -11.56], ["Si", -4.63, 1.36, -3.23], ["Si", -1.13, 0.65, -1.08], ["Si", -3.35, 0.63, -5.18], ["Si", -11.44, -5.14, -15.94], ["Si", -14.15, -4.44, -14.01], ["Si", -12.26, -4.92, -18.25], ["Si", -6.59, 4.91, -9.25], ["Si", -9.66, -6.97, -13.58], ["Si", -5.49, 4.51, -11.48], ["Si", -11.12, -5.28, -9.54], ["Si", -14.28, -4.49, -7.61], ["Si", -12.75, -4.95, -11.28], ["Si", -13.44, -6.52, -9.45], ["Si", -10.0, -7.2, -7.4], ["Si", -12.32, -7.37, -11.61], ["Si", -8.86, 6.38, -9.35], ["Si", -0.96, 3.08, -7.45], ["Si", 1.12, 3.21, -11.46], ["Si", 0.18, 1.39, -9.34], ["Si", -8.04, 4.97, -7.18], ["Si", -10.03, 4.49, -11.45], ["Si", -15.86, -5.44, -9.1], ["Si", -7.85, -8.49, -7.36], ["Si", -5.75, -8.45, -11.13], ["Si", -0.06, 1.1, -3.18], ["Si", -14.59, -6.97, -7.24], ["Si", -9.94, 4.69, -5.33], ["Si", -13.29, -1.47, -15.75], ["Si", -5.59, -4.57, -13.61], ["Si", -5.59, -8.59, -5.31], ["Si", -4.45, -6.71, -15.71], ["Si", -12.22, -3.25, -13.09], ["Si", -14.39, -3.31, -17.89], ["Si", -6.66, -5.47, -15.67], ["Si", -10.17, -4.45, -13.96], ["Si", -7.8, -4.64, -17.84], ["Si", -9.0, -5.84, -15.7], ["Si", -5.96, -6.97, -13.77], ["Si", -1.11, 4.47, -11.46], ["V", -10.05, -2.0, -13.57], ["V", -7.81, -5.92, -7.35], ["V", -9.99, -5.88, -5.25], ["V", -5.57, -2.03, -13.61], ["V", -4.44, -4.04, -15.72], ["V", -9.98, -1.97, -7.33], ["V", -8.92, -3.93, -9.47], ["V", -12.22, -1.98, -5.22], ["V", -7.7, 1.88, -13.65], ["V", -6.62, -0.11, -15.69], ["V", -5.52, -5.96, -11.55], ["V", -14.48, -2.03, -7.29], ["V", -5.55, -5.94, -5.28], ["V", -12.23, 1.85, -13.6], ["V", -11.1, -0.1, -15.67], ["V", -7.8, -2.05, -11.54], ["V", -4.4, -4.03, -9.47], ["V", -7.77, -1.97, -5.26], ["V", -3.23, 1.86, -13.6], ["V", -4.43, -4.0, -3.13], ["V", -9.99, 1.95, -5.19], ["V", -3.34, -2.09, -11.54], ["V", -12.21, 1.93, -7.27], ["V", -11.03, 0.0, -9.31], ["V", -3.36, -1.98, -5.25], ["V", -9.95, 5.75, -13.54], ["V", -11.09, -0.03, -3.1], ["V", -3.31, 1.98, -7.34], ["V", -10.05, -9.79, -7.39], ["V", -7.74, 5.79, -11.48], ["V", -12.18, -5.87, -13.58], ["V", -12.27, -5.89, -7.35], ["V", -11.18, -7.86, -9.43], ["V", -1.06, 1.86, -11.55], ["V", -8.82, 3.84, -9.41], ["V", -1.12, 1.94, -5.27], ["V", -8.9, 3.88, -3.17], ["V", -5.56, -5.96, -17.81], ["V", -3.38, -5.98, -13.64], ["V", -10.01, -5.98, -17.93]]}, "notes_on_the_results": {"doubts": ["The perfect crystal should give zero, but gives 19 µΩ·cm in PBEsol and 19 µΩ·cm in LDA, as the fit can take low transitions between a crystal's own bands for scattering. But these cells' spectrum in PBEsol is flat on average up to 0.3 eV, and each method's value is within 10% of what its lowest 0.05 eV gives with no fit, so the fit probably doesn't err so here.", "The perfect crystal has few or slow carriers, which so few k-points sample poorly, so with few or weak defects the value may be off severalfold."]}, "run_times": ["relaxations with the learned potential PET-MAD, and not DFT, 4 runs (166 to 189 atoms): 30 to 46 s each on 4 vCPUs (AMD EPYC, Intel Xeon).", "PBEsol test for moments, in VASP, 4 runs (166 to 189 atoms): 579 to 1,099 s each on 32 vCPUs (AMD EPYC, Intel Xeon).", "PBEsol relaxation, in VASP, 5 runs (166 to 189 atoms): 495 to 3,311 s each on 32 vCPUs (AMD EPYC).", "r²SCAN single point with optical matrix elements, in VASP, 6 runs (166 to 189 atoms): 1,139 to 2,112 s each on 32 vCPUs (AMD EPYC, Intel Xeon).", "PBEsol single point with optical matrix elements, in VASP, 6 runs (166 to 189 atoms): 763 to 1,846 s each on 32 vCPUs (AMD EPYC).", "LDA single point with optical matrix elements, in VASP, 6 runs (166 to 189 atoms): 718 to 1,774 s each on 32 vCPUs (AMD EPYC, Intel Xeon)."]}